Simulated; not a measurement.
{"formula": "Bi2Ge2O7", "space_group": "C2/m", "property": "surface energy and band edges", "of": {"face": "(1 1 0)", "termination": "O, with O at 0.22 Å and Bi at 0.69 Å beneath it as cut"}, "method": {"name": "r²SCAN on a slab, with HSE06 for the band edges that are marked so", "program": "dft", "known_error": "In our tests on ten faces, ionisation energies were on average 0.4 eV off in HSE06 and 0.8 in r²SCAN, and up to 1.1 and 1.7 too low (MgO), and seven faces' affinities 0.3 and 0.4 eV off on average, and up to 0.9 and 1.2; the surface energy is untested."}, "notes": ["The band edges are the crystal's own, and leave out the face's states in the gap.", "The cut breaks 14.0 Bi–O (2.29 to 2.33 Å) bonds per nm², for the two new faces together.", "The slab is bare and stoichiometric. A learned potential (PET-OMat) chose its cut and starting positions, from which r²SCAN relaxed it, with its middle held. A reconstruction may have been missed.", "The remaining notes are on the crystal's structure and ground state.", "With spin–orbit coupling a gap in r²SCAN is usually too narrow, so it needn't be nearer the real one than the gap without."], "caution": "Some of these results are doubtful; see the notes after them.", "structure": {"cell": {"a": 7.324, "b": 9.102, "c": 4.935, "beta": 99.45}, "sites": [["Bi", "4g", 0, 0.2992, 0], ["Ge", "4i", 0.2296, 0, 0.4336], ["O", "2c", 0, 0, 0.5], ["O", "4i", 0.3816, 0, 0.7513], ["O", "8j", 0.2614, 0.1588, 0.2494]], "relaxed_in": "r²SCAN", "starting_structure": "a calculated one, made by putting other elements into a structure from the Materials Project or the Crystallography Open Database and relaxing it with the learned potential PET-OMat", "slab": {"atoms": 33, "thickness_A": 17.0, "surface_cell": {"a": 4.93, "b": 5.84, "gamma": 84.1}}}, "values": {"surface_energy_J_per_m2": 0.53, "ionisation_energy_eV": 6.44, "electron_affinity_eV": 4.02, "ionisation_energy_hse06_eV": 6.92, "electron_affinity_hse06_eV": 3.77, "gap_at_face_eV": 2.32, "filled_surface_states_above_valence_top_eV": 0.1, "tensile_surface_stress_averaged_over_directions_N_per_m": 2.0, "outer_atoms_move_out_from_slab_middle_A": {"O": -0.79}}, "ground_state": {"method": "r²SCAN", "program": "dft", "energy_above_hull_meV_per_atom": 48, "magnetic_order": "none"}, "notes_on_the_results": {"notes": ["Relaxing moves O atoms by up to 1.2 Å, so the values are of a face that has rearranged, and may no longer end as it was cut.", "The values leave out spin–orbit coupling, which takes the crystal's gap from 2.43 to 2.06 eV, and can move both band edges.", "The remaining notes are on the crystal's structure and ground state.", "Learned potentials relaxed some other structures of this formula and put them higher, and DFT didn't calculate them, so one may still be lower.", "Without spin–orbit coupling, a wide gap in r²SCAN of an oxide of Bi is typically within about 10% of the measured edge of absorption."]}, "run_times": {"this_property": ["The learned potential PET-OMat, first guess at the structure, which DFT may not use (11 atoms): 9 s on 4 vCPUs (AMD EPYC).", "The learned potential PET-OMat, screening and relaxations of candidate slabs, 3 runs (at most 128 atoms): from 54 s (1 face) to 12 min (13 faces) on 16 vCPUs (Intel Xeon), summing to 14 min.", "r²SCAN relaxation in a fixed cell, 6 runs (cell with vacuum): from 18 s (33 atoms, 12 k-points, 8 steps) to 45 s (55 atoms, 12 k-points, 6 steps) on 16 vCPUs (AMD EPYC), summing to 2.6 min.", "r²SCAN single point, 7 runs (cell with vacuum): from 8 s (33 atoms, 9 k-points) to 23 s (55 atoms, 16 k-points) on 16 vCPUs (AMD EPYC), summing to 1.8 min.", "r²SCAN single point, 5 runs: from 8 s (11 atoms, 90 k-points) to 21 s (33 atoms, 6 k-points, cell with vacuum) on 4 vCPUs (AMD EPYC), summing to 62 s.", "r²SCAN single point with band energies, 3 runs (cell with vacuum): from 35 s (33 atoms, 20 k-points, bands at 38 k-points) to 65 s (55 atoms, 16 k-points, bands at 38 k-points) on 16 vCPUs (AMD EPYC), summing to 2.3 min.", "r²SCAN single point with band energies, 2 runs (11 atoms, bands at 1 k-point): 7 s (54 k-points) and 8 s (75 k-points) on 4 vCPUs (AMD EPYC).", "HSE06 single point with band energies (11 atoms, 75 k-points, bands at 3 k-points): 15 s on 16 vCPUs (AMD EPYC).", "HSE06 single point, 3 runs (cell with vacuum): from 2.4 min (22 atoms, 9 k-points) to 6.8 min (33 atoms, 9 k-points) on 16 vCPUs (AMD EPYC), summing to 14 min.", "Together these used 9.4 vCPU-hours.", "These runs were for 3 cuts of its faces together."]}}